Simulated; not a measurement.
{"formula": "SrAgP", "space_group": "P6_3/mmc", "property": "point defect", "of": {"defect": "O on P's site"}, "method": {"name": "r²SCAN supercell at one k-point, searched from several starting structures in PBEsol, corrected for its size, and set against HSE06's band edges", "program": "VASP 6.6.1, with our DFT code for the band edges and the permittivity, and pydefect 0.10.1 for the correction", "known_error": "Twenty donors' levels were 0.15 eV from measured ones on average, but the seven deeper than 0.1 eV were 0.4 off and the worst 1.4; formation energies were 0.5 eV off for Schottky and Frenkel pairs, nearly all in halides, and a like calculation of neutral oxygen vacancies was 0.8 eV off."}, "notes": ["Charges from +1 to −3 were calculated, in a supercell of 48 atoms whose images lie 11.3 Å apart. There, at one mean-value k-point, away from Γ, VASP relaxed 20 defect structures with PBEsol, and then, with r²SCAN, the best at each charge that the defect held. A relaxation stops, often at its first step in the second functional, once it is predicted to gain under 4 meV more in the first or 8 meV in the second, and that gain is counted. One that runs out of steps may have up to 50 meV left. The size correction (after Kumagai and Oba) uses a static permittivity of 20 to 24 by axis.", "O₂ is taken as no richer than at 1000 K and 1 bar, and all else is at 0 K."], "caution": "Some of these results are doubtful; see the notes after them.", "values": {"host_band_gap_eV": 0.89, "stable_charges": [1, 0, -1], "transition_levels": [{"charges": "+1/0", "above_valence_band_eV": 0.25, "below_conduction_band_eV": 0.64}, {"charges": "0/-1", "above_valence_band_eV": 0.44, "below_conduction_band_eV": 0.45}], "formation_energy_with_fermi_level_at_valence_band_top_eV": {"+1": 2.97, "0": 3.23, "-1": 3.67, "-2": 4.63, "-3": 5.86}, "formation_energy_with_fermi_level_in_mid_gap_eV": 3.22, "growth_for_these_energies": {"favours_the_defect": "most", "chemical_potentials_from_elements_at_0_K_eV": {"O": -4.26, "P": -0.98}, "in_equilibrium_with": ["elemental Ag", "solid SrO from the Materials Project"]}, "unpaired_electrons": {"+1": 0, "0": 1, "-1": 0}, "capture_of_a_carrier": {"charge_before": 0, "captures": "electron", "zero_phonon_line_eV": 0.45, "relaxation_energy_eV": 0.28, "mean_phonon_energy_meV": 18, "huang_rhys_factor": 15.5, "classical_barrier_to_nonradiative_capture_eV": 0.03, "emission_peak_if_radiative_eV": null, "emission_width_at_300_K_eV": null}}, "structure": {"cell": {"a": 4.407, "c": 8.321}, "sites": [["Sr", "2a", 0, 0, 0], ["Ag", "2c", "1/3", "2/3", 0.25], ["P", "2d", "1/3", "2/3", 0.75]], "relaxed_in": "r²SCAN", "starting_structure": "a measured one from the Crystallography Open Database"}, "ground_state": {"method": "r²SCAN", "program": "our DFT code", "energy_above_hull_meV_per_atom": 0, "magnetic_order": "none"}, "notes_on_the_results": {"notes": ["Aligned by the mean electrostatic potential, HSE06's valence-band top lies 0.28 eV below r²SCAN's, and its conduction-band bottom 0.03 eV above r²SCAN's, whose gap is 0.58 eV with the supercell's settings. Unless it is said below, a deep level stays put while those edges move, so its depth changes by that edge's shift.", "At a charge of +1, it has 3 Sr at 2.41 Å, where P had 3 Ag at 2.54 Å and 6 Sr at 3.29 Å (of which 3 Sr are now 4.29 to 4.31 Å away and 3 Ag are now 3.07 to 3.18 Å away), and lies 1.2 Å off the site. At a charge of 0, with one unpaired electron and 38% of the atoms' spin on one O and two Ag, it has 3 Sr at 2.36 Å and 1 Ag at 2.54 Å, where P had 3 Ag at 2.54 Å and 6 Sr at 3.29 Å (of which 3 Sr are now 4.56 to 4.60 Å away and 3 Ag are now 3.23 Å away), and lies 1.6 Å off the site. At a charge of −1, it has 3 Sr at 2.33 to 2.35 Å and 1 Ag at 2.39 Å, where P had 3 Ag at 2.54 Å and 6 Sr at 3.29 Å (of which 3 Sr are now 4.72 to 4.78 Å away and 3 Ag are now 3.14 to 3.27 Å away), and lies 1.8 Å off the site.", "At a charge of 0 the defect can capture an electron from the conduction-band bottom, which frees 0.45 eV. The atoms then move, by 4.0 amu^½ Å in mass-weighted distance, and give 0.28 eV to phonons, so the emission peaks at 0.17 eV. Of that relaxation, 0.07 eV is the correction for the cell's size, mostly for the ions' polarisation beyond it. The motion and its forces are only those within the cell. By the forces that set off that motion, the phonons' mean energy is 18 meV, and so the Huang–Rhys factor is 15. That makes the band 0.17 eV wide at half its height in the cold, and 0.29 eV at 300 K. The two states' parabolas cross 0.03 eV up, which is the classical barrier to capture without light. Any error in HSE06's gap passes into these energies. Stiff modes rule the phonons' mean energy, so the Huang–Rhys factor is a lower bound. By these energies so much of what the capture frees goes to phonons that it would hardly give light, so its peak and width are only for information. In our tests in GaN, this method's emission peaks were 0.15 to 0.9 eV too low.", "Not every starting structure settled in the search for a distortion that traps a hole at a charge of −1, so a lower state at a charge of 0 may have been missed.", "At a charge of −2 and −3, where it isn't stable, the last carriers may be the band's own, which only so small a cell holds near the defect. The level (+1/0) lies inside r²SCAN's own valence band, and would leave the gap if it moved with that edge to HSE06's. The charge 0 is stable by only 0.09 eV, which is within this method's error, so it may not be stable at all. Only the nearest neighbours are listed, so longer bonds may be left out.", "The remaining notes are on the crystal's structure and ground state.", "At its size, the gap in r²SCAN is typically 20 to 40% too narrow, by our tests, and can be under half the real one."]}, "run_times": {"this_property": ["Our DFT code, r²SCAN single point (6 atoms, 75 k-points): 5 s on 4 vCPUs (AMD EPYC).", "Our DFT code, HSE06 single point with band energies (6 atoms, 144 k-points, bands at 1 k-point): 20 s on 16 vCPUs (AMD EPYC).", "Our DFT code, r²SCAN single point with band energies (6 atoms, 196 k-points, bands at 4 k-points): 8 s on 4 vCPUs (AMD EPYC).", "Our DFT code, r²SCAN DFPT Γ-point phonons, permittivity and Born charges with their ground state (6 atoms, 405 k-points, further k-points of its own for the field's response): 49 s on 16 vCPUs (AMD EPYC).", "pydefect, finite-size charge corrections, 24 runs: 2 to 3 s each on 4 vCPUs (AMD EPYC), summing to 53 s.", "Its runs, timed or not, include those on the perfect crystal, and any on an element, but not those behind its hull of competing phases."]}}